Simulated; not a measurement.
{"formula": "Cr6RuIr5", "space_group": "Immm", "property": "Bader charges", "method": {"name": "r²SCAN, with Bader's analysis of the density", "program": "our DFT code", "known_error": "In our tests on over 100 crystals, our DFT code's and VASP's mean charges of an element differed by 0.01 e in the median, and by about 0.3 e at most, in perchlorates, where our DFT code's match a calculation with all the electrons."}, "notes": ["Sites are numbered by element in the order of the structure's list, and are given only where an element's atoms differ by 0.05 e or more.", "A Bader charge is not an oxidation state: in a salt it's usually smaller, and in an alloy it also counts how the atoms share the space.", "Our own script averages the atoms' charges, and gives any maximum of the density on a bond between two like atoms of a non-metal or metalloid to those atoms.", "Electrons between the atoms, as in an electride, count as an atom's unless the density has a maximum there.", "The values leave out spin–orbit coupling.", "The remaining notes are on the crystal's structure and ground state.", "r²SCAN puts the magnetic metals Cr, Fe and Co too low in energy beside many of their compounds, so one that has been made can seem unstable, most of all where that element is among its competing phases.", "r²SCAN can give a metal moments that are too large, or that the real one lacks, and can choose the wrong order.", "r²SCAN's large moments on Cr made several metals' volumes over 5% too large in our tests."], "values": {"mean_charges_e": {"Cr": 0.91, "Ru": -0.5, "Ir": -0.99}, "charges_of_unlike_sites_e": {"Ir1": -0.95, "Ir2": -1.06, "Ir3": -0.95}, "mean_basin_volumes_Å3": {"Cr": 9.7, "Ru": 15.8, "Ir": 17.9}}, "structure": {"cell": {"a": 3.826, "b": 7.418, "c": 11.484}, "sites": [["Cr", "4g", 0, 0.2497, 0], ["Cr", "8l", 0, 0.2499, 0.3331], ["Ru", "2b", 0, 0.5, 0.5], ["Ir", "2c", 0.5, 0.5, 0], ["Ir", "4i", 0, 0, 0.1652], ["Ir", "4j", 0.5, 0, 0.3328]], "relaxed_in": "r²SCAN", "starting_structure": "a calculated one from the Alexandria database"}, "ground_state": {"method": "r²SCAN", "program": "our DFT code", "energy_above_hull_meV_per_atom": 40, "magnetic_order": "antiferromagnetic"}, "run_times": {"this_property": ["Our DFT code, r²SCAN single point with Bader charges (24 atoms, 270 k-points, spin-polarised): 3.0 min on 16 vCPUs (Intel Xeon)."]}}